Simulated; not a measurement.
{"formula": "Cu3As", "space_group": "Pm-3m", "property": "Bader charges", "method": {"name": "r²SCAN, with Bader's analysis of the density", "program": "our DFT code", "known_error": "In our tests on over 100 crystals, our DFT code's and VASP's mean charges of an element differed by 0.01 e in the median, and by about 0.3 e at most, in perchlorates, where our DFT code's match a calculation with all the electrons."}, "notes": ["A Bader charge is not an oxidation state: in a salt it's usually smaller, and in an alloy it also counts how the atoms share the space.", "Our own script averages the atoms' charges, and gives any maximum of the density on a bond between two like atoms of a non-metal or metalloid to those atoms.", "Electrons between the atoms, as in an electride, count as an atom's unless the density has a maximum there."], "caution": "The crystal's structure or ground state is in some doubt; see the notes after the results.", "structure": {"cell": {"a": 3.706}, "sites": [["Cu", "3c", 0, 0.5, 0.5], ["As", "1a", 0, 0, 0]], "relaxed_in": "r²SCAN", "starting_structure": "a calculated one from the Materials Project"}, "values": {"mean_charges_e": {"Cu": 0.15, "As": -0.46}, "mean_basin_volumes_Å3": {"Cu": 11.4, "As": 16.7}}, "ground_state": {"method": "r²SCAN", "program": "our DFT code", "energy_above_hull_meV_per_atom": 46, "magnetic_order": "none"}, "notes_on_the_results": {"notes": ["The remaining notes are on the crystal's structure and ground state.", "Another structure of this formula, a measured one (COD 9008266) in space group I-43d, lies 39 meV per atom below the crystal."]}, "run_times": {"this_property": ["Our DFT code, r²SCAN single point with Bader charges (4 atoms, 4,394 k-points): 19 s on 4 vCPUs (Intel Xeon Platinum 8175M)."]}}